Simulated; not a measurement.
{"formula": "CoGaV3Se8", "space_group": "R3m", "property": "dielectric response", "method": {"name": "r²SCAN finite displacements for the vibrations and the Born charges, by forces and Berry phases, and PBEsol+U (U = 3.32 eV on Co and 2.4 eV on V) perturbation theory for the electronic permittivity, at 0 K, in its magnetic order", "program": "dft", "known_error": "In our tests on magnetic insulators, nearly all with a U, PBEsol's electronic permittivity on its own structures was typically 17% above the measured one (17 crystals, whose mean errors ran from 5 to 40%), and in CrN, where it stood in as it does here, both permittivities were about 35% above those of one measured film."}, "notes": ["The indices and the reflectance, at normal incidence, hold well below the gap and above the vibrations, and the polarisability is by Clausius and Mossotti's relation. A single permittivity is a mean over directions, and the single index and the reflectance follow from the mean electronic permittivity. The principal indices are listed lowest first, and the birefringence is their spread.", "Tensors have x along a and y in the plane of a and b, and a Born tensor is that of the atom at its site's listed position, with a row for each direction of the field. An element's sites are numbered in the structure's order.", "The listed frequencies are harmonic, at Γ and transverse, with each degenerate set given once. Stability away from Γ wasn't calculated.", "The static permittivity is for a cell that keeps its shape, so it leaves out any part from a piezoelectric strain.", "The remaining notes are on the crystal's structure and ground state.", "r²SCAN's large moments can open a gap in a chalcogenide or pnictide of Fe, Co or Ni that is really a metal, as FeSe is, though a real gap may also be over twice as wide.", "r²SCAN can choose the wrong magnetic order, or give one to a crystal that really has none."], "caution": "Some of these results are doubtful; see the notes after them.", "values": {"static_permittivity": 19.4, "electronic_permittivity": 18.1, "ionic_permittivity": 1.29, "refractive_index": 4.26, "principal_refractive_indices": [4.228, 4.228, 4.312], "birefringence": 0.084, "reflectance_below_the_gap": 0.384, "electronic_polarisability_Å3_per_formula_unit": 54.2, "static_permittivity_tensor": [[19.2, 0, 0], [0, 19.2, 0], [0, 0, 19.7]], "electronic_permittivity_tensor": [[17.9, 0, 0], [0, 17.9, 0], [0, 0, 18.6]], "born_charges_e": [{"site": "Co", "mean": 0.26, "tensor": [[-0.17, 0, 0], [0, -0.17, 0], [0, 0, 1.12]]}, {"site": "Ga", "mean": 2.67, "tensor": [[2.58, 0, 0], [0, 2.58, 0], [0, 0, 2.84]]}, {"site": "V", "mean": 0.98, "tensor": [[1.4, -0.13, -0.17], [-0.13, 1.25, 0.1], [-0.23, 0.13, 0.3]]}, {"site": "Se1", "mean": -1.62, "tensor": [[-1.4, 0, 0], [0, -1.4, 0], [0, 0, -2.05]]}, {"site": "Se2", "mean": 0.16, "tensor": [[0.29, 0, 0], [0, 0.29, 0], [0, 0, -0.11]]}, {"site": "Se3", "mean": -1.57, "tensor": [[-1.81, 0.05, 0.5], [0.05, -1.75, -0.29], [0.6, -0.35, -1.15]]}, {"site": "Se4", "mean": 0.1, "tensor": [[-0.08, 0.18, 0.38], [0.18, 0.13, -0.22], [0.37, -0.21, 0.25]]}], "infrared_active_frequencies_cm-1": [82, 100, 108, 118, 133, 141, 147, 157, 171, 175, 191, 216, 219, 227, 232, 233, 240, 253, 291, 331, 338], "permittivity_that_each_adds": [0.0, 0.03, 0.0, 0.02, 0.0, 0.15, 0.01, 0.0, 0.13, 0.04, 0.0, 0.0, 0.06, 0.2, 0.19, 0.02, 0.03, 0.37, 0.01, 0.01, 0.0], "other_optical_frequencies_cm-1": [90, 131, 233], "highest_polar_longitudinal_frequency_cm-1": 338}, "structure": {"cell": {"a": 7.258, "c": 17.55}, "sites": [["Co", "3a", 0, 0, 0], ["Ga", "3a", 0, 0, 0.4107], ["V", "9b", 0.1431, 0.8569, 0.8694], ["Se", "3a", 0, 0, 0.2708], ["Se", "3a", 0, 0, 0.7756], ["Se", "9b", 0.1492, 0.8508, 0.1143], ["Se", "9b", 0.1597, 0.8403, 0.6103]], "relaxed_in": "r²SCAN", "starting_structure": "a calculated one, made by putting other elements into a structure from the Materials Project or the Crystallography Open Database and relaxing it with the learned potential PET-OMat"}, "ground_state": {"method": "r²SCAN", "program": "dft", "energy_above_hull_meV_per_atom": 0, "magnetic_order": "antiferromagnetic"}, "notes_on_the_results": {"notes": ["Perturbation theory here doesn't take r²SCAN with spin, so the electronic permittivity is PBEsol+U's, on the same structure. HSE06 gave no electronic permittivity. The electrons, or their response, did not reach self-consistency. So PBEsol stood in for HSE06, with a U of 3.32 eV on Co and 2.4 eV on V. In our tests PBEsol+U's value was 8 to 34% above HSE06's in seven magnets, and 81% in one with a narrow gap, so it doesn't compare well with another crystal's in HSE06.", "Of the 1.29 that the ions add to the mean permittivity, 0.37 comes from the vibration at 253 cm⁻¹ (kinetic energy 56% Ga and 43% Se), 0.20 from that at 227 cm⁻¹ (58% Se and 42% Ga) and 0.19 from that at 232 cm⁻¹ (69% V and 29% Se). The lowest vibration that adds 0.1 or more is at 141 cm⁻¹ (81% Se and 14% V), and adds 0.15. The polar vibrations' mean frequency, weighted by what each adds and taken over inverse squares, is 204 cm⁻¹. That leaves out those under 141 cm⁻¹, which together add only 0.05.", "The lowest optical vibration's kinetic energy is 74% Se and 16% Co, and the highest one's 71% V and 29% Se.", "With so narrow a gap the electronic permittivity can be far off.", "For comparison, the crystal was relaxed again and calculated wholly in PBEsol, with a U of 3.32 eV on Co and 2.4 eV on V. Its volume there is 2.7% smaller. Its gap on the k-mesh is then 0.46 eV. That gives a mean electronic permittivity of 19.21 and a static one of 20.6, with the lowest vibration at 77 cm⁻¹. That relaxation, and any run in PBEsol with phonons or Berry phases, count in this record's times, but not in its values."]}, "run_times": {"this_property": ["r²SCAN finite-difference Γ-point phonons with their ground state (26 atoms, 108 k-points, spin-polarised): 32 min on 16 vCPUs (AMD EPYC).", "r²SCAN single point with Berry-phase polarisation (26 atoms, 5×5×5 k-mesh, spin-polarised): 2.4 min on 4 vCPUs (AMD EPYC).", "r²SCAN single point with Berry-phase polarisation, 15 runs (26 atoms, 5×5×5 k-mesh, spin-polarised): 67 s to 3.5 min each on 16 vCPUs, summing to 27 min.", "r²SCAN single point with Berry-phase polarisation, 5 runs (26 atoms, 5×5×5 k-mesh, spin-polarised): 7 to 9 s each on one H100 GPU, summing to 38 s.", "HSE06 single point (26 atoms, 25 k-points, spin-polarised): 2.1 min on 16 vCPUs (AMD EPYC).", "HSE06 DFPT permittivity and Born charges with their ground state, stopped by an error, 2 runs (26 atoms, 25 k-points, spin-polarised): 58 to 59 min each on 32 vCPUs (Intel Xeon).", "PBEsol+U single point, 5 runs (26 atoms, spin-polarised): from 27 s (25 k-points) to 2.3 min (108 k-points) on 4 vCPUs (Intel Xeon 6975P-C), summing to 6.3 min.", "PBEsol+U search for the lowest filling of the orbitals (26 atoms, 4 k-points, spin-polarised, light settings): 30 s on 4 vCPUs (Intel Xeon 6975P-C).", "PBEsol+U single point with band energies (26 atoms, 108 k-points, bands at 36 k-points, spin-polarised): 5 s on one H100 GPU.", "PBEsol+U single point with band energies, 3 runs (26 atoms, 108 k-points, spin-polarised): from 3.1 min (bands at 22 k-points) to 4.2 min (bands at 36 k-points) on 4 vCPUs (Intel Xeon), summing to 11 min.", "PBEsol+U DFPT permittivity and Born charges with their ground state (26 atoms, 108 k-points, further k-points of its own for the field's response, spin-polarised): 19 s on one H100 GPU.", "PBEsol+U relaxation (26 atoms, 32 k-points, spin-polarised, 6 steps): 2.2 min on 4 vCPUs (Intel Xeon 6975P-C).", "PBEsol+U DFPT Γ-point phonons, permittivity and Born charges with their ground state (26 atoms, 108 k-points, 256-point k-mesh for the density and further k-points of its own for the field's response, spin-polarised): 5.7 min on 32 vCPUs (AMD EPYC).", "Together these used 83 vCPU-hours and 62 s of an H100."]}}